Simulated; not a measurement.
{"formula": "Sr2Pt3AgAs4", "space_group": "P-4m2", "property": "plasma frequency and Fermi velocity", "method": {"name": "r²SCAN", "program": "The DFT code and BoltzTraP2 26.3.1", "known_error": "In our tests on 28 metals, its plasma frequencies missed the measured ones by 13% in the median and were mostly too high, most of all in the magnets Fe and FeSn, at 1.7 and 2.6 times the measured."}, "notes": ["BoltzTraP2 interpolated the bands from 252 irreducible k-points. The sums over the Fermi surface are at 300 K, without spin–orbit coupling. The plasma frequency is Drude's, unscreened. All electrons are taken to have one mean free path λ, which isn't calculated. Correlations that make electrons heavier are left out."], "structure": {"cell": {"a": 4.477, "c": 10.197}, "sites": [["Sr", "2g", 0, 0.5, 0.2518], ["Pt", "1a", 0, 0, 0], ["Pt", "2g", 0, 0.5, 0.6146], ["Ag", "1b", 0.5, 0.5, 0], ["As", "1c", 0.5, 0.5, 0.5], ["As", "1d", 0, 0, 0.5], ["As", "2g", 0, 0.5, 0.8589]], "relaxed_in": "r²SCAN", "starting_structure": "a calculated one from the Alexandria database"}, "values": {"plasma_frequency_eV": 3.91, "rms_fermi_velocity_1e5_m_per_s": 6.86, "resistivity_times_mean_free_path_1e-16_ohm_m2": 22.8, "lowest_plasma_frequency_eV": 2.71, "highest_plasma_frequency_eV": 4.39, "resistivity_times_mean_free_path_along_best_axis_1e-16_ohm_m2": 18.2, "resistivity_times_mean_free_path_along_worst_axis_1e-16_ohm_m2": 46.5}, "ground_state": {"method": "r²SCAN", "program": "dft", "energy_above_hull_meV_per_atom": 89, "magnetic_order": "none"}, "notes_on_the_results": {"notes": ["The plasma frequency is 4.39 eV in the ab plane and 2.71 along c, with a root mean square of 3.91. On their own k-mesh, these sums have 0.25 states per eV and atom at the Fermi level.", "The resistivity times λ is 18.2 × 10⁻¹⁶ Ω m² in the ab plane and 46.5 along c, with a harmonic mean of 22.8."]}, "run_times": {"this_property": ["r²SCAN single point with band energies (10 atoms, 256 k-points, bands at 50 k-points): 34 s on 4 vCPUs (AMD EPYC).", "r²SCAN single point with band energies, 4 runs (10 atoms, 256 k-points): from 19 s (bands at 115 k-points) to 37 s (bands at 320 k-points) on 16 vCPUs, summing to 2.1 min.", "BoltzTraP2, band interpolation and Boltzmann transport, 3 runs (10 atoms, 5 bands): from 5 s (50 irreducible k-points) to 6 s (252 irreducible k-points) on 4 vCPUs (AMD EPYC), summing to 16 s.", "Together these used 36 vCPU-minutes."]}}